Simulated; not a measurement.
{"formula": "CaGaO(BO3)", "space_group": "Ccc2", "property": "point defect", "of": {"defect": "Mg on Ga's site"}, "method": {"name": "HSE06 supercell at one k-point, with the atoms held where r²SCAN left them after a search in PBEsol, and corrected for its size", "program": "VASP 6.6.1, with our DFT code for the band gap and the permittivities, and pydefect 0.10.1 for the correction", "known_error": "Only two deep acceptors' levels were checked, which were 0.06 and 0.13 eV deeper than measured; it binds localised holes less deeply than our study in r²SCAN, by up to 2 eV in the widest gaps."}, "notes": ["Charges from +1 to −1 were calculated, in a supercell of 84 atoms whose images lie 10.2 Å apart. There, at one mean-value k-point, away from Γ, VASP relaxed ten defect structures with PBEsol, and then, with r²SCAN, the best at each charge that the defect held. A relaxation stops, often at its first step in the second functional, once it is predicted to gain under 4 meV more in the first or 8 meV in the second, and that gain is counted. One that runs out of steps may have up to 50 meV left. The size correction (after Kumagai and Oba) uses a static permittivity of 5.7 to 8.0 by axis.", "Only the nearest neighbours are listed, so longer bonds may be left out.", "The remaining notes are on the crystal's structure and ground state.", "The gap in r²SCAN is typically 20 to 30% too narrow, by our tests."], "caution": "Some of these results are doubtful; see the notes after them.", "values": {"host_band_gap_eV": 5.86, "stable_charges": [0, -1], "further_charges_may_be_stable": true, "transition_levels": [{"charges": "0/-1", "above_valence_band_eV": 1.3, "below_conduction_band_eV": 4.55}]}, "structure": {"cell": {"a": 8.302, "b": 15.485, "c": 5.846}, "sites": [["Ca", "8d", 0.1421, 0.0909, 0], ["Ga", "8d", 0.0178, 0.2941, 0.2731], ["B", "8d", 0.24, 0.3917, 0.5401], ["O", "8d", 0.0368, 0.2288, 0.0182], ["O", "8d", 0.129, 0.0569, 0.5735], ["O", "8d", 0.1528, 0.3701, 0.7333], ["O", "8d", 0.1971, 0.3641, 0.3229]], "relaxed_in": "r²SCAN", "starting_structure": "a measured one from the Crystallography Open Database"}, "ground_state": {"method": "r²SCAN", "program": "our DFT code", "energy_above_hull_meV_per_atom": 10, "magnetic_order": "none"}, "notes_on_the_results": {"notes": ["VASP then ran HSE06 on two of the defect's structures and on the perfect cell, with the atoms held. Those are the states that were stable in r²SCAN or might become so, and the hybrid hasn't tested any other charge. The valence-band top is the perfect cell's highest level, moved by r²SCAN's step from its k-point to the true top, and the gap of 5.9 eV is HSE06's by our DFT code.", "As the Fermi level rises through the gap, the defect's charge goes from 0 to −1. (0/−1) lies 1.30 eV above the valence-band top and 4.55 eV below the conduction-band bottom. No positive state was found to be stable in the gap (but no starting structure put a second hole into the first one's distortion).", "Counting from the valence-band top, the study from r²SCAN's energies, in the same gap, has (0/−1) at 2.19 eV. That study's energy at a charge of 0 isn't plain r²SCAN's, whose self-interaction tends to spread a carrier. The trapped hole's energy is taken from its orbital, as calculated in the same structure without that carrier.", "At a charge of −1, it has 4 O at 1.90 to 1.96 Å, where Ga had 4 O at 1.81 to 1.86 Å. At a charge of 0, with one unpaired electron and 87% of the atoms' spin on one O, it has 4 O at 1.88 to 1.99 Å, where Ga had 4 O at 1.81 to 1.86 Å.", "With self-interaction taken out, the study in r²SCAN traps a hole 2.19 eV from the valence-band top, at a charge of 0. Methods can differ by half an eV or more on such a carrier, even on one structure.", "HSE06 often makes so wide a gap too narrow, by a few tenths of an eV or, in the widest, by over 2 eV, so levels may lie further from one edge or both than is given, and one just inside the true gap may be missed."]}, "run_times": {"this_property": ["Our DFT code, r²SCAN single point (28 atoms, 24 k-points): 9 s on 4 vCPUs (Intel Xeon 6975P-C).", "Our DFT code, HSE06 single point with band energies (28 atoms, 24 k-points, bands at 1 k-point): 1.7 min on 16 vCPUs (AMD EPYC).", "Our DFT code, r²SCAN single point with band energies (28 atoms, 48 k-points, bands at 4 k-points): 30 s on 4 vCPUs (AMD EPYC).", "Our DFT code, r²SCAN DFPT Γ-point phonons, permittivity and Born charges with their ground state (28 atoms, 24 k-points, further k-points of its own for the field's response): 82 s on 16 vCPUs (AMD EPYC).", "pydefect, finite-size charge corrections, 17 runs: 2 to 5 s each on 4 vCPUs, summing to 48 s.", "Its runs, timed or not, include those on the perfect crystal, and the semilocal search for the defect's structures."]}}